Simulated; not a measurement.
{"formula": "KRh2As2", "space_group": "I4/mmm", "property": "Bader charges", "method": {"name": "r²SCAN, with Bader's analysis of the density", "program": "our DFT code", "known_error": "In our tests on over 100 crystals, our DFT code's and VASP's mean charges of an element differed by 0.01 e in the median, and by about 0.3 e at most, in perchlorates, where our DFT code's match a calculation with all the electrons."}, "notes": ["A Bader charge is not an oxidation state: in a salt it's usually smaller, and in an alloy it also counts how the atoms share the space.", "Our own script averages the atoms' charges, and gives any maximum of the density on a bond between two like atoms of a non-metal or metalloid to those atoms.", "Electrons between the atoms, as in an electride, count as an atom's unless the density has a maximum there."], "structure": {"cell": {"a": 3.997, "c": 13.425}, "sites": [["K", "2a", 0, 0, 0], ["Rh", "4d", 0, 0.5, 0.25], ["As", "4e", 0, 0, 0.3524]], "relaxed_in": "r²SCAN", "starting_structure": "a calculated one from the Materials Project"}, "values": {"mean_charges_e": {"K": 0.8, "Rh": -0.21, "As": -0.19}, "mean_basin_volumes_Å3": {"K": 20.6, "Rh": 18.6, "As": 24.7}}, "ground_state": {"method": "r²SCAN", "program": "our DFT code", "energy_above_hull_meV_per_atom": 0, "magnetic_order": "none"}, "run_times": {"this_property": ["Our DFT code, r²SCAN single point with Bader charges (5 atoms, 800 k-points): 14 s on 4 vCPUs (AMD EPYC)."]}}